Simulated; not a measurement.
{"formula": "CsNpBr4", "space_group": "Cmcm", "property": "effective masses", "method": {"name": "r²SCAN+rVV10 without spin–orbit coupling or phonons, as the bare bands' conductivity masses, averaged over each edge's carriers at 300 K", "program": "The DFT code and BoltzTraP2 26.3.1"}, "notes": ["A carrier's mass is the harmonic mean over directions.", "The distance to the next band is the least at one k-point, among the states within 0.1 eV of the edge.", "The masses are averaged over magnetic domains.", "Spin–orbit coupling splits a degenerate valence top, and can make the holes' density-of-states mass lighter.", "The moments are held in their order, which a real crystal may have lost at 300 K. Another order, even of nearly the same energy, can halve or double a heavy mass.", "Values are capped at 50 mₑ. A heavier mass is only rough, and the interpolation's noise can make it far too light.", "In reality an actinide's 5f bands are much changed by spin–orbit coupling and by correlation, which are left out, so the figures for any edge that is made of them are only a rough guide.", "The remaining notes are on the crystal's structure and ground state.", "A partly filled 5f shell has several states in r²SCAN, and a calculation can end in one that is up to 0.1 eV per atom above the lowest, with another gap and another ranking of the magnetic orders.", "The ground state's moments on neptunium are the spins alone, without the orbital moments that spin–orbit coupling brings. The real moments on neptunium, and their order, may be quite different, or they may vanish.", "r²SCAN puts the filled 5f levels of neptunium too high and the empty ones too low, so the real gap may be much wider than r²SCAN's, as it was by 1.5 to 2 eV in our tests of three dioxides.", "With spin–orbit coupling a gap in r²SCAN+rVV10 is usually too narrow, so it needn't be nearer the real one than the gap without.", "r²SCAN+rVV10 can choose the wrong magnetic order, or give one to a crystal that really has none."], "caution": "Some of these results are doubtful; see the notes after them.", "values": {"electron_mass_mₑ": "over 50", "electron_masses_by_direction_mₑ": {"along c": "over 50", "along a": "over 50", "along b": "over 50"}, "electron_density_of_states_mass_mₑ": 26, "effective_density_of_conduction_states_at_300_K_per_cm3": 3.3e+21, "distance_to_the_next_conduction_band_of_its_spin_eV": 0.0, "hole_mass_mₑ": "over 50", "hole_masses_by_direction_mₑ": {"along c": "over 50", "along b": "over 50", "along a": "over 50"}, "hole_density_of_states_mass_mₑ": 21, "effective_density_of_valence_states_at_300_K_per_cm3": 2.4e+21, "distance_to_the_next_valence_band_of_its_spin_eV": 0.0}, "structure": {"cell": {"a": 5.867, "b": 20.478, "c": 7.986}, "sites": [["Cs", "4c", 0, 0.3565, 0.25], ["Np", "4c", 0, 0.105, 0.25], ["Br", "4a", 0, 0, 0], ["Br", "4c", 0, 0.5939, 0.25], ["Br", "8f", 0, 0.1954, -0.0089]], "relaxed_in": "r²SCAN+rVV10", "starting_structure": "a calculated one from the Alexandria database"}, "ground_state": {"method": "r²SCAN+rVV10", "program": "dft", "energy_above_hull_meV_per_atom": 83, "magnetic_order": "antiferromagnetic", "kind_of_order_is_decided_in_this_method": false}, "notes_on_the_results": {"notes": ["Electrons: 180 mₑ along c, 180 along a and 590 along b, with a harmonic mean of 240. Their density-of-states mass, with all bands and valleys, is 26.1 mₑ. At the edge's own wavevector, the next band of its spin lies 0.01 eV higher. Among the states within 0.1 eV of the edge, that vertical distance falls to zero.", "Holes: 54 mₑ along c, 370 along b and 430 along a, with a harmonic mean of 130. Their density-of-states mass, with all bands and valleys, is 20.8 mₑ. Two bands of one spin meet at the edge, to within 5 meV.", "The gap of these bands, 1.92 eV, is well under HSE06's, 3.75, so their edges may be other states than the real ones, or have other shapes.", "The magnetic cell is twice as large as the crystal's primitive cell. That folds the bands, so the next band can be the same one, brought from another wavevector.", "The remaining notes are on the crystal's structure and ground state.", "The crystal's relaxation moved far from the starting structure.", "The magnetic order is undecided, since the lowest states are too close to rank with confidence.", "The gap depends on the order: in r²SCAN+rVV10 and on the same k-points, another state, with a net moment of 4.0 μB per formula unit, has a gap that is 0.25 eV narrower.", "In its magnetic order, a distortion strains the crystal by up to 1.4% and shifts atoms by up to 0.06 Å, which is averaged out in the structure that is given."], "on_the_method": {"known_error": "We have no test on magnets or on bands as narrow as its electrons' and holes', whose masses depend strongly on the functional, and whose real carriers often hop as small polarons."}}, "run_times": {"this_property": ["r²SCAN+rVV10 single point with band energies, 5 runs (24 atoms, 48 k-points, spin-polarised): from 2.0 min (bands at 1 k-point) to 9.5 min (bands at 320 k-points) on 16 vCPUs (Intel Xeon), summing to 26 min.", "BoltzTraP2, band interpolation and Boltzmann transport (24 atoms, 28 bands, 22 irreducible k-points): 4 s on 4 vCPUs (Intel Xeon).", "Together these used 7.1 vCPU-hours."]}}